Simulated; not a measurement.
{"material": "amorphous Zn₀.₉Y₀.₁O₁.₀₅ on 4H-SiC", "family": "amorphous insulators on GaN and silicon carbide", "design": {"channel": "4H-SiC", "host": "Zn", "guest": "Y", "share": 0.1, "nitrogen": 0}, "what": "one periodic stack of amorphous Zn₀.₉Y₀.₁O₁.₀₅ and 4H-SiC(0001), with two interfaces", "formula": "Y6Zn55C120H24O76Si120", "method": "Quenched from the melt with the learned potential PET-MAD, and partly relaxed in r²SCAN with the channel's inner planes held. The barriers use this stack's line-up, HSE06 edges for the channel, and dielectric-dependent PBE0 edges for the vibrating glass. The channel is two mirrored halves, whose backs are capped with hydrogen and face each other across a gap.", "check_against_measurements": {"summary": "Barriers for holes were compared with 18 photoemission values from three groups, mostly of simple oxides on GaN. A change of insulator within one group's values was 0.63 eV off, against 1.03 eV for predicting no change, but among the metal oxides alone it was hardly better than predicting no change. Barriers for electrons failed the same check (1.6 eV off, no better than no change), and oxynitrides, the interface's own dipole and the other properties are unchecked.", "properties": {"barrier for holes": {"bar": "missed, with an error in a change of 0.63 eV, where 0.5 was allowed and predicting no change gives 1.03", "least_change_taken_as_resolved": "0.65 eV"}}, "failed": {"barrier for electrons": "an error in a change of 1.63 eV, against a bar of 0.50 and 1.60 for predicting no change"}}, "known_limit": "Against 12 measured cases on GaN and SiC, ten of this method's conduction edges were within about 0.8 eV, as often high as low. MgO's was about 3 eV too low, and that of an oxide of Al and Ti 1.5 eV too high. So a change in the barrier for electrons between insulators was no better than predicting none.", "caveats": ["By our own rule, a cell is partly crystallised if its cations' strongest Bragg peak is over half a perfect crystal's. Glassy ones have 0.15 to 0.4 of it, and some lie between.", "The hybrid's gaps of these glasses can miss those of real films by about 2 eV either way. Silica's is 9.9 eV against a measured 8.9 (Afanas'ev and Stesmans, 2000), and MgO's barriers on GaN are 2.3 eV for holes and 0.1 for electrons, against a measured 1.2 and 2.8 (Supardan and colleagues, 2019)."], "quench_ps": 14.7, "partly_crystallised": false, "strongest_bragg_peak_of_the_cations": 0.253, "barriers_ev": {"electrons": -1.795, "holes": 1.872}, "r2scan_gap_at_one_k_point_ev": 1.194, "largest_force_left_ev_angstrom": 0.318, "structure_from_learned_potential": {"lattice_angstrom": [[9.228, 5.328, 0.0], [-9.228, 5.328, 0.0], [0.0, 0.0, 46.811]], "sites_fractional": [["Si", 0.0004, 0.5011, 0.5869], ["Si", 0.1643, 0.8336, 0.5864], ["Si", 0.0001, 0.0021, 0.5854], ["Si", 0.1675, 0.3363, 0.5855], ["Si", 0.3341, 0.6665, 0.585], ["Si", 0.334, 0.1686, 0.5859], ["Si", 0.501, 0.5004, 0.5854], ["Si", 0.6658, 0.8354, 0.5851], ["Si", 0.4979, 0.001, 0.5855], ["Si", 0.6692, 0.3392, 0.5856], ["Si", 0.8358, 0.6712, 0.5855], ["Si", 0.8353, 0.1689, 0.5856], ["C", 0.1665, 0.6671, 0.5726], ["C", 0.3318, 0.0003, 0.5725], ["C", 0.1675, 0.1691, 0.5724], ["C", 0.3348, 0.501, 0.5719], ["C", 0.4995, 0.8354, 0.572], ["C", 0.5012, 0.3348, 0.5718], ["C", 0.6673, 0.6685, 0.5723], ["C", 0.8327, 0.0016, 0.5718], ["C", 0.6666, 0.1687, 0.573], ["C", 0.836, 0.5038, 0.5725], ["C", 0.0009, 0.8357, 0.572], ["C", 0.0005, 0.3358, 0.5723], ["Si", 0.1662, 0.6665, 0.5321], ["Si", 0.3328, 0.9998, 0.532], ["Si", 0.1668, 0.1671, 0.5319], ["Si", 0.3335, 0.4999, 0.5316], ["Si", 0.4998, 0.8338, 0.5316], ["Si", 0.5002, 0.3336, 0.5317], ["Si", 0.6668, 0.6669, 0.5318], ["Si", 0.8332, 0.0003, 0.5317], ["Si", 0.6665, 0.1669, 0.532], ["Si", 0.834, 0.5007, 0.5319], ["Si", 0.0002, 0.8337, 0.5318], ["Si", 0.0001, 0.3339, 0.5319], ["C", 0.1667, 0.5, 0.5183], ["C", 0.3333, 0.8333, 0.5183], ["C", 0.1667, 1.0, 0.5183], ["C", 0.3333, 0.3333, 0.5183], ["C", 0.5, 0.6667, 0.5183], ["C", 0.5, 0.1667, 0.5183], ["C", 0.6667, 0.5, 0.5183], ["C", 0.8333, 0.8333, 0.5183], ["C", 0.6667, 1.0, 0.5183], ["C", 0.8333, 0.3333, 0.5183], ["C", 0.0, 0.6667, 0.5183], ["C", 0.0, 0.1667, 0.5183], ["Si", 0.1667, 0.5, 0.4779], ["Si", 0.3333, 0.8333, 0.4779], ["Si", 0.1667, 1.0, 0.4779], ["Si", 0.3333, 0.3333, 0.4779], ["Si", 0.5, 0.6667, 0.4779], ["Si", 0.5, 0.1667, 0.4779], ["Si", 0.6667, 0.5, 0.4779], ["Si", 0.8333, 0.8333, 0.4779], ["Si", 0.6667, 1.0, 0.4779], ["Si", 0.8333, 0.3333, 0.4779], ["Si", 0.0, 0.6667, 0.4779], ["Si", 0.0, 0.1667, 0.4779], ["C", 0.1667, 0.6667, 0.4644], ["C", 0.3333, 0.0, 0.4644], ["C", 0.1667, 0.1667, 0.4644], ["C", 0.3333, 0.5, 0.4644], ["C", 0.5, 0.8333, 0.4644], ["C", 0.5, 0.3333, 0.4644], ["C", 0.6667, 0.6667, 0.4644], ["C", 0.8333, 0.0, 0.4644], ["C", 0.6667, 0.1667, 0.4644], ["C", 0.8333, 0.5, 0.4644], ["C", 0.0, 0.8333, 0.4644], ["C", 0.0, 0.3333, 0.4644], ["Si", 0.1667, 0.6667, 0.4241], ["Si", 0.3333, 0.0, 0.4241], ["Si", 0.1667, 0.1667, 0.4241], ["Si", 0.3333, 0.5, 0.4241], ["Si", 0.5, 0.8333, 0.4241], ["Si", 0.5, 0.3333, 0.4241], ["Si", 0.6667, 0.6667, 0.4241], ["Si", 0.8333, 0.0, 0.4241], ["Si", 0.6667, 0.1667, 0.4241], ["Si", 0.8333, 0.5, 0.4241], ["Si", 0.0, 0.8333, 0.4241], ["Si", 0.0, 0.3333, 0.4241], ["C", 1.0, 0.5, 0.4107], ["C", 0.1667, 0.8333, 0.4107], ["C", 0.0, 0.0, 0.4107], ["C", 0.1667, 0.3333, 0.4107], ["C", 0.3333, 0.6667, 0.4107], ["C", 0.3333, 0.1667, 0.4107], ["C", 0.5, 0.5, 0.4107], ["C", 0.6667, 0.8333, 0.4107], ["C", 0.5, 1.0, 0.4107], ["C", 0.6667, 0.3333, 0.4107], ["C", 0.8333, 0.6667, 0.4107], ["C", 0.8333, 0.1667, 0.4107], ["Si", 1.0, 0.5, 0.3703], ["Si", 0.1667, 0.8333, 0.3703], ["Si", 0.0, 0.0, 0.3703], ["Si", 0.1667, 0.3333, 0.3703], ["Si", 0.3333, 0.6667, 0.3703], ["Si", 0.3333, 0.1667, 0.3703], ["Si", 0.5, 0.5, 0.3703], ["Si", 0.6667, 0.8333, 0.3703], ["Si", 0.5, 1.0, 0.3703], ["Si", 0.6667, 0.3333, 0.3703], ["Si", 0.8333, 0.6667, 0.3703], ["Si", 0.8333, 0.1667, 0.3703], ["C", 0.1667, 0.6667, 0.3568], ["C", 0.3333, 0.0, 0.3568], ["C", 0.1667, 0.1667, 0.3568], ["C", 0.3333, 0.5, 0.3568], ["C", 0.5, 0.8333, 0.3568], ["C", 0.5, 0.3333, 0.3568], ["C", 0.6667, 0.6667, 0.3568], ["C", 0.8333, 0.0, 0.3568], ["C", 0.6667, 0.1667, 0.3568], ["C", 0.8333, 0.5, 0.3568], ["C", 0.0, 0.8333, 0.3568], ["C", 0.0, 0.3333, 0.3568], ["H", 0.1667, 0.6667, 0.3339], ["H", 0.3333, 0.0, 0.3339], ["H", 0.1667, 0.1667, 0.3339], ["H", 0.3333, 0.5, 0.3339], ["H", 0.5, 0.8333, 0.3339], ["H", 0.5, 0.3333, 0.3339], ["H", 0.6667, 0.6667, 0.3339], ["H", 0.8333, 0.0, 0.3339], ["H", 0.6667, 0.1667, 0.3339], ["H", 0.8333, 0.5, 0.3339], ["H", 0.0, 0.8333, 0.3339], ["H", 0.0, 0.3333, 0.3339], ["Si", 0.0, 0.4996, 0.0006], ["Si", 0.1667, 0.8339, 0.0003], ["Si", 0.9986, 0.9988, 0.0015], ["Si", 0.1663, 0.3331, 0.9996], ["Si", 0.3351, 0.6687, 0.0005], ["Si", 0.3323, 0.1652, 0.9983], ["Si", 0.4979, 0.5, 0.9984], ["Si", 0.6697, 0.8352, 0.9982], ["Si", 0.5031, 0.0025, 0.0003], ["Si", 0.6654, 0.3319, 0.9982], ["Si", 0.8325, 0.6641, 0.0009], ["Si", 0.833, 0.1656, 0.9993], ["C", 0.1675, 0.6676, 0.0135], ["C", 0.3336, 0.0006, 0.013], ["C", 0.1674, 0.1667, 0.0131], ["C", 0.3328, 0.5003, 0.0131], ["C", 0.503, 0.8342, 0.0129], ["C", 0.4987, 0.3329, 0.0119], ["C", 0.6651, 0.6666, 0.0126], ["C", 0.8322, 0.9996, 0.0134], ["C", 0.6686, 0.1687, 0.0134], ["C", 0.8318, 0.4974, 0.0135], ["C", 1.0, 0.8324, 0.014], ["C", 0.9998, 0.3323, 0.0132], ["Si", 0.1668, 0.6669, 0.0538], ["Si", 0.3334, 0.0005, 0.0535], ["Si", 0.1673, 0.167, 0.0536], ["Si", 0.3334, 0.5, 0.0535], ["Si", 0.501, 0.8335, 0.0535], ["Si", 0.4998, 0.3332, 0.0529], ["Si", 0.6659, 0.6667, 0.0533], ["Si", 0.8325, 0.9998, 0.0537], ["Si", 0.6673, 0.1675, 0.0535], ["Si", 0.8326, 0.4989, 0.0536], ["Si", 0.0001, 0.8331, 0.0541], ["Si", 0.9997, 0.3329, 0.0536], ["C", 0.1667, 0.5, 0.0671], ["C", 0.3333, 0.8333, 0.0671], ["C", 0.1667, 1.0, 0.0671], ["C", 0.3333, 0.3333, 0.0671], ["C", 0.5, 0.6667, 0.0671], ["C", 0.5, 0.1667, 0.0671], ["C", 0.6667, 0.5, 0.0671], ["C", 0.8333, 0.8333, 0.0671], ["C", 0.6667, 1.0, 0.0671], ["C", 0.8333, 0.3333, 0.0671], ["C", 0.0, 0.6667, 0.0671], ["C", 0.0, 0.1667, 0.0671], ["Si", 0.1667, 0.5, 0.1076], ["Si", 0.3333, 0.8333, 0.1076], ["Si", 0.1667, 1.0, 0.1076], ["Si", 0.3333, 0.3333, 0.1076], ["Si", 0.5, 0.6667, 0.1076], ["Si", 0.5, 0.1667, 0.1076], ["Si", 0.6667, 0.5, 0.1076], ["Si", 0.8333, 0.8333, 0.1076], ["Si", 0.6667, 1.0, 0.1076], ["Si", 0.8333, 0.3333, 0.1076], ["Si", 0.0, 0.6667, 0.1076], ["Si", 0.0, 0.1667, 0.1076], ["C", 0.1667, 0.6667, 0.121], ["C", 0.3333, 0.0, 0.121], ["C", 0.1667, 0.1667, 0.121], ["C", 0.3333, 0.5, 0.121], ["C", 0.5, 0.8333, 0.121], ["C", 0.5, 0.3333, 0.121], ["C", 0.6667, 0.6667, 0.121], ["C", 0.8333, 0.0, 0.121], ["C", 0.6667, 0.1667, 0.121], ["C", 0.8333, 0.5, 0.121], ["C", 0.0, 0.8333, 0.121], ["C", 0.0, 0.3333, 0.121], ["Si", 0.1667, 0.6667, 0.1614], ["Si", 0.3333, 0.0, 0.1614], ["Si", 0.1667, 0.1667, 0.1614], ["Si", 0.3333, 0.5, 0.1614], ["Si", 0.5, 0.8333, 0.1614], ["Si", 0.5, 0.3333, 0.1614], ["Si", 0.6667, 0.6667, 0.1614], ["Si", 0.8333, 0.0, 0.1614], ["Si", 0.6667, 0.1667, 0.1614], ["Si", 0.8333, 0.5, 0.1614], ["Si", 0.0, 0.8333, 0.1614], ["Si", 0.0, 0.3333, 0.1614], ["C", 1.0, 0.5, 0.1747], ["C", 0.1667, 0.8333, 0.1747], ["C", 0.0, 0.0, 0.1747], ["C", 0.1667, 0.3333, 0.1747], ["C", 0.3333, 0.6667, 0.1747], ["C", 0.3333, 0.1667, 0.1747], ["C", 0.5, 0.5, 0.1747], ["C", 0.6667, 0.8333, 0.1747], ["C", 0.5, 1.0, 0.1747], ["C", 0.6667, 0.3333, 0.1747], ["C", 0.8333, 0.6667, 0.1747], ["C", 0.8333, 0.1667, 0.1747], ["Si", 1.0, 0.5, 0.2152], ["Si", 0.1667, 0.8333, 0.2152], ["Si", 0.0, 0.0, 0.2152], ["Si", 0.1667, 0.3333, 0.2152], ["Si", 0.3333, 0.6667, 0.2152], ["Si", 0.3333, 0.1667, 0.2152], ["Si", 0.5, 0.5, 0.2152], ["Si", 0.6667, 0.8333, 0.2152], ["Si", 0.5, 1.0, 0.2152], ["Si", 0.6667, 0.3333, 0.2152], ["Si", 0.8333, 0.6667, 0.2152], ["Si", 0.8333, 0.1667, 0.2152], ["C", 0.1667, 0.6667, 0.2286], ["C", 0.3333, 0.0, 0.2286], ["C", 0.1667, 0.1667, 0.2286], ["C", 0.3333, 0.5, 0.2286], ["C", 0.5, 0.8333, 0.2286], ["C", 0.5, 0.3333, 0.2286], ["C", 0.6667, 0.6667, 0.2286], ["C", 0.8333, 0.0, 0.2286], ["C", 0.6667, 0.1667, 0.2286], ["C", 0.8333, 0.5, 0.2286], ["C", 0.0, 0.8333, 0.2286], ["C", 0.0, 0.3333, 0.2286], ["H", 0.1667, 0.6667, 0.2515], ["H", 0.3333, 0.0, 0.2515], ["H", 0.1667, 0.1667, 0.2515], ["H", 0.3333, 0.5, 0.2515], ["H", 0.5, 0.8333, 0.2515], ["H", 0.5, 0.3333, 0.2515], ["H", 0.6667, 0.6667, 0.2515], ["H", 0.8333, 0.0, 0.2515], ["H", 0.6667, 0.1667, 0.2515], ["H", 0.8333, 0.5, 0.2515], ["H", 0.0, 0.8333, 0.2515], ["H", 0.0, 0.3333, 0.2515], ["O", 0.8868, 0.3212, 0.7973], ["O", 0.1604, 0.8277, 0.6213], ["Zn", 0.8155, 0.9926, 0.8633], ["O", 0.6773, 0.8433, 0.9623], ["Zn", 0.4476, 0.3257, 0.88], ["Y", 0.3178, 0.5004, 0.9331], ["Zn", 0.556, 0.0576, 0.8832], ["Zn", 0.6581, 0.8059, 0.6969], ["O", 0.266, 0.573, 0.7868], ["O", 0.1436, 0.9448, 0.6992], ["O", 0.7512, 0.2806, 0.7291], ["Zn", 0.7382, 0.3669, 0.8151], ["Zn", 0.3291, 0.3297, 0.6442], ["O", 0.2874, 0.3626, 0.7291], ["O", 0.8774, 0.8568, 0.8475], ["Zn", 0.5338, 0.7817, 0.8801], ["Zn", 0.0076, 0.1672, 0.6431], ["Zn", 0.2615, 0.7574, 0.7794], ["O", 0.5146, 0.6824, 0.9148], ["O", 0.1176, 0.7866, 0.8668], ["Zn", 0.1596, 0.1591, 0.9449], ["O", 0.2708, 0.0859, 0.8264], ["O", 0.9365, 0.9106, 0.7844], ["O", 0.8762, 0.3629, 0.907], ["O", 0.5982, 0.2019, 0.7916], ["Zn", 0.2613, 0.5516, 0.7433], ["O", 0.6598, 0.8352, 0.6202], ["O", 0.8344, 0.6651, 0.9664], ["O", 0.3008, 0.3496, 0.8991], ["Zn", 0.0255, 0.629, 0.8371], ["Y", 0.6774, 0.6296, 0.9325], ["O", 0.6032, 0.4639, 0.7217], ["O", 0.5319, 0.6894, 0.8429], ["O", 0.984, 0.1281, 0.7263], ["O", 0.8363, 0.1653, 0.9642], ["O", 0.645, 0.6471, 0.671], ["Zn", 0.7904, 0.6282, 0.7035], ["O", 0.9925, 0.0008, 0.6199], ["O", 0.343, 0.1755, 0.6206], ["Zn", 0.3345, 0.7273, 0.6991], ["O", 0.8854, 0.7912, 0.9136], ["Zn", 0.1127, 0.2619, 0.755], ["Zn", 0.7229, 0.1098, 0.7934], ["O", 0.4931, 0.5066, 0.9634], ["O", 0.9958, 0.3264, 0.6738], ["O", 0.258, 0.7552, 0.7371], ["Zn", 0.7124, 0.3523, 0.889], ["Zn", 0.5151, 0.8549, 0.8249], ["O", 0.4922, 0.9986, 0.6215], ["O", 0.4182, 0.8898, 0.8565], ["O", 0.1511, 0.1759, 0.6703], ["O", 0.1941, 0.6861, 0.6686], ["O", 0.0555, 0.4098, 0.7421], ["Zn", 0.5125, 0.1916, 0.6419], ["O", 0.6886, 0.9781, 0.8924], ["Zn", 0.8925, 0.4271, 0.7566], ["Zn", 0.8554, 0.9547, 0.7491], ["Zn", 0.0452, 0.4773, 0.8869], ["O", 0.3349, 0.6741, 0.9651], ["O", 0.0041, 0.5007, 0.9657], ["O", 0.1305, 0.7703, 0.8058], ["O", 0.676, 0.352, 0.6207], ["Zn", 0.4621, 0.1181, 0.9391], ["Zn", 0.5898, 0.1245, 0.7512], ["O", 0.3242, 0.1565, 0.9628], ["Zn", 0.2695, 0.9124, 0.8354], ["O", 0.6679, 0.2022, 0.6695], ["Zn", 0.9506, 0.7301, 0.7869], ["Zn", 0.1667, 0.5027, 0.6484], ["Y", 0.0687, 0.0721, 0.8179], ["O", 0.8533, 0.5821, 0.76], ["Y", 0.6858, 0.6072, 0.8519], ["O", 0.3386, 0.6649, 0.6201], ["O", 0.0001, 0.5007, 0.6224], ["O", 0.8445, 0.5422, 0.672], ["Zn", 0.4101, 0.2852, 0.7419], ["Zn", 0.2569, 0.9224, 0.7267], ["O", 0.8398, 0.1712, 0.6206], ["Zn", 0.752, 0.8373, 0.8055], ["Zn", 0.0178, 0.674, 0.6486], ["O", 0.4895, 0.3956, 0.8393], ["O", 0.173, 0.3318, 0.9646], ["O", 0.0009, 0.1737, 0.8523], ["O", 0.7108, 0.2586, 0.8525], ["Zn", 0.6791, 0.5173, 0.6448], ["O", 0.5092, 0.0057, 0.9659], ["O", 0.8123, 0.8073, 0.7198], ["O", 0.2002, 0.6069, 0.9104], ["Zn", 0.1149, 0.2307, 0.8854], ["Zn", 0.325, 0.8237, 0.6404], ["O", 0.0169, 0.098, 0.9148], ["O", 0.6098, 0.6764, 0.7839], ["Zn", 0.2883, 0.1182, 0.6841], ["Y", 0.4068, 0.498, 0.8064], ["Zn", 0.1591, 0.6671, 0.9467], ["O", 0.8295, 0.5731, 0.8238], ["O", 0.5095, 0.202, 0.8998], ["Zn", 0.0902, 0.4206, 0.8029], ["O", 0.6584, 0.505, 0.8925], ["Zn", 0.8497, 0.3654, 0.6532], ["Zn", 0.8376, 0.3356, 0.9467], ["O", 0.1585, 0.8285, 0.9647], ["O", 0.5074, 0.8292, 0.6745], ["Zn", 0.9907, 0.9925, 0.6969], ["O", 0.8404, 0.679, 0.6209], ["Zn", 0.8894, 0.2698, 0.8448], ["O", 0.4713, 0.3748, 0.779], ["O", 0.3305, 0.492, 0.6708], ["Zn", 0.4482, 0.23, 0.8091], ["O", 0.7038, 0.0058, 0.7565], ["O", 0.7353, 0.9919, 0.8233], ["O", 0.1683, 0.342, 0.6206], ["O", 0.0644, 0.4742, 0.8462], ["Zn", 0.5071, 0.8486, 0.9417], ["Zn", 0.4707, 0.5128, 0.7014], ["Zn", 0.5424, 0.8018, 0.7595], ["O", 0.417, 0.9241, 0.9155], ["Zn", 0.6558, 0.542, 0.7617], ["Zn", 0.9845, 0.8418, 0.8798], ["O", 0.6648, 0.3271, 0.9632], ["Zn", 0.6225, 0.3018, 0.7009], ["Zn", 0.8433, 0.0218, 0.9382], ["O", 0.4251, 0.1177, 0.7316], ["Zn", 0.1674, 0.3293, 0.6946], ["Zn", 0.8309, 0.8378, 0.6406], ["Zn", 0.9053, 0.2589, 0.7126], ["O", 0.4621, 0.8794, 0.7878], ["Zn", 0.4926, 0.6577, 0.6456], ["Y", 0.6745, 0.0183, 0.6518], ["O", 0.4615, 0.2851, 0.6738], ["O", 0.8351, 0.9692, 0.6706], ["O", 0.5022, 0.4989, 0.6207], ["O", 0.9948, 0.9948, 0.9665], ["O", 0.4609, 0.6753, 0.7258], ["Zn", 0.9979, 0.8331, 0.9471], ["O", 0.1622, 0.2787, 0.7954], ["Zn", 0.2712, 0.7981, 0.8908]]}, "structure_after_r2scan": {"lattice_angstrom": [[9.228, 5.328, 0.0], [-9.228, 5.328, 0.0], [0.0, 0.0, 46.811]], "sites_fractional": [["Si", 0.9985, 0.4979, 0.5875], ["Si", 0.1623, 0.8319, 0.587], ["Si", 0.0003, 0.0018, 0.5846], ["Si", 0.1663, 0.3341, 0.5851], ["Si", 0.3335, 0.665, 0.5846], ["Si", 0.3311, 0.1652, 0.586], ["Si", 0.4985, 0.4976, 0.5854], ["Si", 0.6637, 0.8327, 0.5848], ["Si", 0.4974, 0.9997, 0.5856], ["Si", 0.6682, 0.3378, 0.586], ["Si", 0.8337, 0.6686, 0.5855], ["Si", 0.8331, 0.1657, 0.5855], ["C", 0.1649, 0.6654, 0.5732], ["C", 0.3305, 0.9982, 0.5729], ["C", 0.1673, 0.168, 0.572], ["C", 0.3333, 0.4993, 0.5717], ["C", 0.4984, 0.8342, 0.5719], ["C", 0.4992, 0.3318, 0.5723], ["C", 0.6653, 0.6658, 0.5723], ["C", 0.8315, 0.9991, 0.5717], ["C", 0.6655, 0.1677, 0.5732], ["C", 0.8348, 0.5019, 0.5729], ["C", 0.9995, 0.8338, 0.5722], ["C", 0.9989, 0.3333, 0.5725], ["Si", 0.1658, 0.6662, 0.5323], ["Si", 0.3325, 0.9994, 0.5321], ["Si", 0.167, 0.1671, 0.5317], ["Si", 0.3333, 0.4996, 0.5315], ["Si", 0.4997, 0.8337, 0.5315], ["Si", 0.4998, 0.3329, 0.5319], ["Si", 0.6665, 0.6664, 0.5318], ["Si", 0.8329, 0.9998, 0.5316], ["Si", 0.6662, 0.1668, 0.5321], ["Si", 0.8339, 0.5004, 0.5321], ["Si", 0.0001, 0.8332, 0.5318], ["Si", 0.9998, 0.3335, 0.5319], ["C", 0.1667, 0.5, 0.5183], ["C", 0.3333, 0.8333, 0.5183], ["C", 0.1667, 1.0, 0.5183], ["C", 0.3333, 0.3333, 0.5183], ["C", 0.5, 0.6667, 0.5183], ["C", 0.5, 0.1667, 0.5183], ["C", 0.6667, 0.5, 0.5183], ["C", 0.8333, 0.8333, 0.5183], ["C", 0.6667, 1.0, 0.5183], ["C", 0.8333, 0.3333, 0.5183], ["C", 0.0, 0.6667, 0.5183], ["C", 0.0, 0.1667, 0.5183], ["Si", 0.1667, 0.5, 0.4779], ["Si", 0.3333, 0.8333, 0.4779], ["Si", 0.1667, 1.0, 0.4779], ["Si", 0.3333, 0.3333, 0.4779], ["Si", 0.5, 0.6667, 0.4779], ["Si", 0.5, 0.1667, 0.4779], ["Si", 0.6667, 0.5, 0.4779], ["Si", 0.8333, 0.8333, 0.4779], ["Si", 0.6667, 1.0, 0.4779], ["Si", 0.8333, 0.3333, 0.4779], ["Si", 0.0, 0.6667, 0.4779], ["Si", 0.0, 0.1667, 0.4779], ["C", 0.1667, 0.6667, 0.4644], ["C", 0.3333, 0.0, 0.4644], ["C", 0.1667, 0.1667, 0.4644], ["C", 0.3333, 0.5, 0.4644], ["C", 0.5, 0.8333, 0.4644], ["C", 0.5, 0.3333, 0.4644], ["C", 0.6667, 0.6667, 0.4644], ["C", 0.8333, 0.0, 0.4644], ["C", 0.6667, 0.1667, 0.4644], ["C", 0.8333, 0.5, 0.4644], ["C", 0.0, 0.8333, 0.4644], ["C", 0.0, 0.3333, 0.4644], ["Si", 0.1667, 0.6667, 0.4241], ["Si", 0.3333, 0.0, 0.4241], ["Si", 0.1667, 0.1667, 0.4241], ["Si", 0.3333, 0.5, 0.4241], ["Si", 0.5, 0.8333, 0.4241], ["Si", 0.5, 0.3333, 0.4241], ["Si", 0.6667, 0.6667, 0.4241], ["Si", 0.8333, 0.0, 0.4241], ["Si", 0.6667, 0.1667, 0.4241], ["Si", 0.8333, 0.5, 0.4241], ["Si", 0.0, 0.8333, 0.4241], ["Si", 0.0, 0.3333, 0.4241], ["C", 1.0, 0.5, 0.4107], ["C", 0.1667, 0.8333, 0.4107], ["C", 0.0, 0.0, 0.4107], ["C", 0.1667, 0.3333, 0.4107], ["C", 0.3333, 0.6667, 0.4107], ["C", 0.3333, 0.1667, 0.4107], ["C", 0.5, 0.5, 0.4107], ["C", 0.6667, 0.8333, 0.4107], ["C", 0.5, 1.0, 0.4107], ["C", 0.6667, 0.3333, 0.4107], ["C", 0.8333, 0.6667, 0.4107], ["C", 0.8333, 0.1667, 0.4107], ["Si", 1.0, 0.5, 0.3703], ["Si", 0.1667, 0.8333, 0.3703], ["Si", 0.0, 0.0, 0.3703], ["Si", 0.1667, 0.3333, 0.3703], ["Si", 0.3333, 0.6667, 0.3703], ["Si", 0.3333, 0.1667, 0.3703], ["Si", 0.5, 0.5, 0.3703], ["Si", 0.6667, 0.8333, 0.3703], ["Si", 0.5, 1.0, 0.3703], ["Si", 0.6667, 0.3333, 0.3703], ["Si", 0.8333, 0.6667, 0.3703], ["Si", 0.8333, 0.1667, 0.3703], ["C", 0.1667, 0.6667, 0.3568], ["C", 0.3333, 0.0, 0.3568], ["C", 0.1667, 0.1667, 0.3568], ["C", 0.3333, 0.5, 0.3568], ["C", 0.5, 0.8333, 0.3568], ["C", 0.5, 0.3333, 0.3568], ["C", 0.6667, 0.6667, 0.3568], ["C", 0.8333, 0.0, 0.3568], ["C", 0.6667, 0.1667, 0.3568], ["C", 0.8333, 0.5, 0.3568], ["C", 0.0, 0.8333, 0.3568], ["C", 0.0, 0.3333, 0.3568], ["H", 0.1667, 0.6667, 0.3339], ["H", 0.3333, 0.0, 0.3339], ["H", 0.1667, 0.1667, 0.3339], ["H", 0.3333, 0.5, 0.3339], ["H", 0.5, 0.8333, 0.3339], ["H", 0.5, 0.3333, 0.3339], ["H", 0.6667, 0.6667, 0.3339], ["H", 0.8333, 0.0, 0.3339], ["H", 0.6667, 0.1667, 0.3339], ["H", 0.8333, 0.5, 0.3339], ["H", 0.0, 0.8333, 0.3339], ["H", 0.0, 0.3333, 0.3339], ["Si", 0.9996, 0.4991, 0.0002], ["Si", 0.1672, 0.8339, 0.0006], ["Si", 0.9998, 0.9987, 0.0023], ["Si", 0.1669, 0.3337, 0.0001], ["Si", 0.3355, 0.6685, 0.0006], ["Si", 0.3328, 0.1655, 0.9987], ["Si", 0.4987, 0.5002, 0.9982], ["Si", 0.6698, 0.8349, 0.9985], ["Si", 0.503, 0.0015, 0.9999], ["Si", 0.666, 0.3311, 0.9978], ["Si", 0.8317, 0.6632, 0.0006], ["Si", 0.8334, 0.1667, 0.9998], ["C", 0.1674, 0.6669, 0.0133], ["C", 0.3345, 0.0006, 0.0129], ["C", 0.168, 0.167, 0.0134], ["C", 0.3339, 0.5007, 0.0131], ["C", 0.503, 0.8341, 0.0128], ["C", 0.4999, 0.3334, 0.0115], ["C", 0.6655, 0.6664, 0.0125], ["C", 0.8329, 1.0, 0.0134], ["C", 0.6678, 0.1677, 0.0133], ["C", 0.832, 0.4972, 0.0131], ["C", 0.9997, 0.8313, 0.014], ["C", 0.0003, 0.3331, 0.0133], ["Si", 0.1666, 0.6666, 0.0538], ["Si", 0.3336, 0.0004, 0.0535], ["Si", 0.1674, 0.1671, 0.0537], ["Si", 0.3337, 0.5001, 0.0535], ["Si", 0.501, 0.8335, 0.0534], ["Si", 0.5001, 0.3334, 0.0528], ["Si", 0.6659, 0.6666, 0.0533], ["Si", 0.8325, 0.9998, 0.0538], ["Si", 0.667, 0.1673, 0.0534], ["Si", 0.8325, 0.4987, 0.0535], ["Si", 0.9999, 0.8326, 0.0541], ["Si", 0.9998, 0.3331, 0.0536], ["C", 0.1667, 0.5, 0.0671], ["C", 0.3333, 0.8333, 0.0671], ["C", 0.1667, 1.0, 0.0671], ["C", 0.3333, 0.3333, 0.0671], ["C", 0.5, 0.6667, 0.0671], ["C", 0.5, 0.1667, 0.0671], ["C", 0.6667, 0.5, 0.0671], ["C", 0.8333, 0.8333, 0.0671], ["C", 0.6667, 1.0, 0.0671], ["C", 0.8333, 0.3333, 0.0671], ["C", 0.0, 0.6667, 0.0671], ["C", 0.0, 0.1667, 0.0671], ["Si", 0.1667, 0.5, 0.1076], ["Si", 0.3333, 0.8333, 0.1076], ["Si", 0.1667, 1.0, 0.1076], ["Si", 0.3333, 0.3333, 0.1076], ["Si", 0.5, 0.6667, 0.1076], ["Si", 0.5, 0.1667, 0.1076], ["Si", 0.6667, 0.5, 0.1076], ["Si", 0.8333, 0.8333, 0.1076], ["Si", 0.6667, 1.0, 0.1076], ["Si", 0.8333, 0.3333, 0.1076], ["Si", 0.0, 0.6667, 0.1076], ["Si", 0.0, 0.1667, 0.1076], ["C", 0.1667, 0.6667, 0.121], ["C", 0.3333, 0.0, 0.121], ["C", 0.1667, 0.1667, 0.121], ["C", 0.3333, 0.5, 0.121], ["C", 0.5, 0.8333, 0.121], ["C", 0.5, 0.3333, 0.121], ["C", 0.6667, 0.6667, 0.121], ["C", 0.8333, 0.0, 0.121], ["C", 0.6667, 0.1667, 0.121], ["C", 0.8333, 0.5, 0.121], ["C", 0.0, 0.8333, 0.121], ["C", 0.0, 0.3333, 0.121], ["Si", 0.1667, 0.6667, 0.1614], ["Si", 0.3333, 0.0, 0.1614], ["Si", 0.1667, 0.1667, 0.1614], ["Si", 0.3333, 0.5, 0.1614], ["Si", 0.5, 0.8333, 0.1614], ["Si", 0.5, 0.3333, 0.1614], ["Si", 0.6667, 0.6667, 0.1614], ["Si", 0.8333, 0.0, 0.1614], ["Si", 0.6667, 0.1667, 0.1614], ["Si", 0.8333, 0.5, 0.1614], ["Si", 0.0, 0.8333, 0.1614], ["Si", 0.0, 0.3333, 0.1614], ["C", 1.0, 0.5, 0.1747], ["C", 0.1667, 0.8333, 0.1747], ["C", 0.0, 0.0, 0.1747], ["C", 0.1667, 0.3333, 0.1747], ["C", 0.3333, 0.6667, 0.1747], ["C", 0.3333, 0.1667, 0.1747], ["C", 0.5, 0.5, 0.1747], ["C", 0.6667, 0.8333, 0.1747], ["C", 0.5, 1.0, 0.1747], ["C", 0.6667, 0.3333, 0.1747], ["C", 0.8333, 0.6667, 0.1747], ["C", 0.8333, 0.1667, 0.1747], ["Si", 1.0, 0.5, 0.2152], ["Si", 0.1667, 0.8333, 0.2152], ["Si", 0.0, 0.0, 0.2152], ["Si", 0.1667, 0.3333, 0.2152], ["Si", 0.3333, 0.6667, 0.2152], ["Si", 0.3333, 0.1667, 0.2152], ["Si", 0.5, 0.5, 0.2152], ["Si", 0.6667, 0.8333, 0.2152], ["Si", 0.5, 1.0, 0.2152], ["Si", 0.6667, 0.3333, 0.2152], ["Si", 0.8333, 0.6667, 0.2152], ["Si", 0.8333, 0.1667, 0.2152], ["C", 0.1667, 0.6667, 0.2286], ["C", 0.3333, 0.0, 0.2286], ["C", 0.1667, 0.1667, 0.2286], ["C", 0.3333, 0.5, 0.2286], ["C", 0.5, 0.8333, 0.2286], ["C", 0.5, 0.3333, 0.2286], ["C", 0.6667, 0.6667, 0.2286], ["C", 0.8333, 0.0, 0.2286], ["C", 0.6667, 0.1667, 0.2286], ["C", 0.8333, 0.5, 0.2286], ["C", 0.0, 0.8333, 0.2286], ["C", 0.0, 0.3333, 0.2286], ["H", 0.1667, 0.6667, 0.2515], ["H", 0.3333, 0.0, 0.2515], ["H", 0.1667, 0.1667, 0.2515], ["H", 0.3333, 0.5, 0.2515], ["H", 0.5, 0.8333, 0.2515], ["H", 0.5, 0.3333, 0.2515], ["H", 0.6667, 0.6667, 0.2515], ["H", 0.8333, 0.0, 0.2515], ["H", 0.6667, 0.1667, 0.2515], ["H", 0.8333, 0.5, 0.2515], ["H", 0.0, 0.8333, 0.2515], ["H", 0.0, 0.3333, 0.2515], ["O", 0.8574, 0.3031, 0.793], ["O", 0.1594, 0.8299, 0.6223], ["Zn", 0.789, 0.96, 0.8608], ["O", 0.6786, 0.8428, 0.9623], ["Zn", 0.4386, 0.3284, 0.8804], ["Y", 0.3138, 0.4981, 0.9335], ["Zn", 0.5369, 0.0588, 0.8803], ["Zn", 0.67, 0.7853, 0.6933], ["O", 0.2294, 0.5452, 0.7859], ["O", 0.1126, 0.8918, 0.6849], ["O", 0.6933, 0.2088, 0.7336], ["Zn", 0.7185, 0.3298, 0.8178], ["Zn", 0.3318, 0.3336, 0.6451], ["O", 0.2528, 0.3402, 0.7289], ["O", 0.8601, 0.8315, 0.848], ["Zn", 0.5117, 0.7617, 0.8784], ["Zn", 0.003, 0.1704, 0.6418], ["Zn", 0.2328, 0.7323, 0.7765], ["O", 0.5096, 0.688, 0.9152], ["O", 0.0835, 0.7304, 0.868], ["Zn", 0.1611, 0.1616, 0.9458], ["O", 0.2285, 0.0576, 0.827], ["O", 0.9155, 0.8735, 0.7841], ["O", 0.8715, 0.3597, 0.9036], ["O", 0.5632, 0.1657, 0.797], ["Zn", 0.2221, 0.5207, 0.7425], ["O", 0.657, 0.8312, 0.6201], ["O", 0.8309, 0.6631, 0.9659], ["O", 0.2902, 0.3496, 0.8985], ["Zn", 0.9973, 0.5961, 0.8339], ["Y", 0.6768, 0.6392, 0.9319], ["O", 0.5704, 0.4208, 0.7225], ["O", 0.4923, 0.6733, 0.841], ["O", 0.9597, 0.097, 0.7254], ["O", 0.8362, 0.1671, 0.9647], ["O", 0.6085, 0.6052, 0.6722], ["Zn", 0.7836, 0.5831, 0.711], ["O", 0.0004, 0.0063, 0.6193], ["O", 0.3338, 0.1663, 0.6214], ["Zn", 0.3338, 0.6994, 0.6974], ["O", 0.8889, 0.8019, 0.9149], ["Zn", 0.0761, 0.2373, 0.7547], ["Zn", 0.7226, 0.0967, 0.79], ["O", 0.4949, 0.509, 0.9629], ["O", 0.9607, 0.29, 0.6754], ["O", 0.2365, 0.7359, 0.7341], ["Zn", 0.7022, 0.3648, 0.8903], ["Zn", 0.496, 0.8517, 0.8224], ["O", 0.4935, 0.9974, 0.6219], ["O", 0.3903, 0.8874, 0.8524], ["O", 0.1307, 0.1591, 0.6705], ["O", 0.2004, 0.6836, 0.6681], ["O", 0.0164, 0.3788, 0.7387], ["Zn", 0.5165, 0.191, 0.6419], ["O", 0.6578, 0.9649, 0.8858], ["Zn", 0.8486, 0.3842, 0.7551], ["Zn", 0.8592, 0.9168, 0.7468], ["Zn", 0.0449, 0.5111, 0.8863], ["O", 0.3356, 0.674, 0.965], ["O", 0.0027, 0.4992, 0.965], ["O", 0.1019, 0.7398, 0.8036], ["O", 0.6746, 0.3514, 0.6214], ["Zn", 0.4646, 0.1243, 0.9398], ["Zn", 0.5082, 0.0789, 0.7597], ["O", 0.3245, 0.158, 0.9631], ["Zn", 0.2306, 0.8836, 0.8326], ["O", 0.662, 0.1963, 0.6711], ["Zn", 0.9129, 0.6884, 0.7852], ["Zn", 0.1677, 0.5061, 0.6446], ["Y", 0.0249, 0.0389, 0.8184], ["O", 0.8216, 0.5508, 0.7544], ["Y", 0.6597, 0.598, 0.8437], ["O", 0.3407, 0.6639, 0.6199], ["O", 0.9978, 0.4924, 0.623], ["O", 0.8494, 0.5446, 0.674], ["Zn", 0.3611, 0.2481, 0.74], ["Zn", 0.2248, 0.8885, 0.7165], ["O", 0.8332, 0.1613, 0.6205], ["Zn", 0.7105, 0.8205, 0.7945], ["Zn", 0.0315, 0.7057, 0.6578], ["O", 0.4587, 0.374, 0.8388], ["O", 0.1743, 0.3343, 0.9651], ["O", 0.9748, 0.1507, 0.8544], ["O", 0.6891, 0.2429, 0.8557], ["Zn", 0.6874, 0.5198, 0.6458], ["O", 0.508, 0.0028, 0.9652], ["O", 0.8159, 0.7797, 0.7168], ["O", 0.2019, 0.6113, 0.9108], ["Zn", 0.1046, 0.2187, 0.8855], ["Zn", 0.3237, 0.8218, 0.639], ["O", 0.0126, 0.1131, 0.9178], ["O", 0.5913, 0.6178, 0.7904], ["Zn", 0.2462, 0.0682, 0.665], ["Y", 0.367, 0.4636, 0.8054], ["Zn", 0.1616, 0.6688, 0.9475], ["O", 0.8046, 0.5418, 0.8197], ["O", 0.5048, 0.2124, 0.9009], ["Zn", 0.0534, 0.3884, 0.8059], ["O", 0.6593, 0.5238, 0.8879], ["Zn", 0.8501, 0.3713, 0.6555], ["Zn", 0.8405, 0.3328, 0.9454], ["O", 0.1611, 0.8298, 0.9649], ["O", 0.5149, 0.8182, 0.6759], ["Zn", 0.9874, 0.9815, 0.6943], ["O", 0.8359, 0.6763, 0.621], ["Zn", 0.867, 0.2496, 0.8626], ["O", 0.4232, 0.3273, 0.7784], ["O", 0.3075, 0.4791, 0.6714], ["Zn", 0.4142, 0.2041, 0.8121], ["O", 0.701, 0.9429, 0.7617], ["O", 0.717, 0.9665, 0.8202], ["O", 0.169, 0.3389, 0.6205], ["O", 0.0319, 0.4435, 0.8463], ["Zn", 0.502, 0.8497, 0.9404], ["Zn", 0.453, 0.4884, 0.7017], ["Zn", 0.5086, 0.7948, 0.7526], ["O", 0.4097, 0.9295, 0.9138], ["Zn", 0.6146, 0.4872, 0.7634], ["Zn", 0.9545, 0.7959, 0.8794], ["O", 0.6658, 0.323, 0.9626], ["Zn", 0.5696, 0.241, 0.7039], ["Zn", 0.8505, 0.0179, 0.9431], ["O", 0.3747, 0.0776, 0.7315], ["Zn", 0.1412, 0.315, 0.6938], ["Zn", 0.8377, 0.843, 0.637], ["Zn", 0.8607, 0.2156, 0.7128], ["O", 0.4379, 0.8733, 0.7824], ["Zn", 0.4924, 0.6528, 0.6448], ["Y", 0.6736, 0.0152, 0.6527], ["O", 0.4282, 0.2424, 0.6738], ["O", 0.8252, 0.9473, 0.6694], ["O", 0.4967, 0.493, 0.6206], ["O", 0.9988, 0.9938, 0.9672], ["O", 0.4283, 0.638, 0.7272], ["Zn", 0.0, 0.8311, 0.9478], ["O", 0.1187, 0.2479, 0.7951], ["Zn", 0.2678, 0.7997, 0.8892]]}, "definitions": "The barrier for holes is the channel's valence edge less the insulator's, and that for electrons is the insulator's conduction edge less the channel's. By our own rule, the glass's valence edge passes over one filled level for every 20 anions, which in oxides usually puts it 0.2 to 0.7 eV under the highest, and with nitrogen can put it further. Its conduction edge passes over up to as many empty levels that are spread over fewer than ten atoms.", "run_times": ["r²SCAN and HSE06 on the channel's crystal (8 atoms): 8 s on 16 vCPUs (Intel Xeon).", "melt, quench and vibrations of the glass with PET-MAD, 6 runs (131 atoms): 2,338 to 2,551 s each on 4 vCPUs (AMD EPYC).", "r²SCAN relaxation of the glass in the DFT code, 6 runs (131 atoms): 335 to 768 s each on 16 vCPUs (Intel Xeon).", "levels of the glass in the DFT code, once with HSE06 and twice with dielectric-dependent PBE0, 6 runs (131 atoms): 613 to 1,417 s each on 16 vCPUs (AMD EPYC, Intel Xeon).", "melt and quench of the insulator on the channel with PET-MAD, 10 runs (305 atoms): 718 to 2,008 s each on 16 vCPUs (AMD EPYC, Intel Xeon).", "r²SCAN relaxation of the stack in the DFT code, 10 runs (401 atoms): 384 to 842 s each on 16 vCPUs (Intel Xeon)."]}